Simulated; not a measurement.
{"formula": "Hg4CdTeSe4", "space_group": "I-4m2", "property": "surface energy and work function", "of": {"face": "(1 1 10)", "termination": "Hg4CdTeSe4, with Hg4CdTeSe4 at 2.19 Å beneath it as cut"}, "method": {"name": "r²SCAN+rVV10 on a slab", "program": "dft", "known_error": "In our r²SCAN tests, work functions were 0.2 eV too low on average and up to 0.7 (37 faces of 16 crystals), and five elements' mean surface energies within 21% of measurement; compounds' are untested."}, "notes": ["The surface stress is rough: in our test on one face of a metal, it went from 0.8 to 1.9 N/m with the mesh and the thickness.", "The cut breaks 4.4 Hg–Se (2.67 Å), 1.5 Cd–Se (2.65 Å) and 1.5 Hg–Te (2.80 Å) bonds per nm², for the two new faces together.", "The slab is bare and stoichiometric. A learned potential (PET-OMat) chose its cut and starting positions, from which r²SCAN+rVV10 relaxed it. A reconstruction may have been missed, and no other thickness was tried.", "The values leave out spin–orbit coupling."], "caution": "Some of these results are doubtful; see the notes after them.", "values": {"surface_energy_J_per_m2": 0.32, "work_function_eV": null, "tensile_surface_stress_averaged_over_directions_N_per_m": 0.4, "outer_atoms_move_out_from_slab_middle_A": {"Hg": {"least": -0.77, "greatest": -0.37}, "Se": {"least": 0.05, "greatest": 0.23}, "Te": 0.47, "Cd": -0.68}}, "structure": {"cell": {"a": 4.404, "c": 30.912}, "sites": [["Hg", "4e", 0, 0, 0.1942], ["Hg", "4e", 0, 0, 0.4037], ["Cd", "2a", 0, 0, 0], ["Te", "2c", 0, 0.5, 0.25], ["Se", "4f", 0, 0.5, 0.0476], ["Se", "4f", 0, 0.5, 0.6452]], "relaxed_in": "r²SCAN+rVV10", "starting_structure": "a calculated one, made by putting other elements into a structure from the Materials Project or the Crystallography Open Database and relaxing it with the learned potential PET-OMat", "slab": {"atoms": 50, "thickness_A": 11.0, "surface_cell": {"a": 6.23, "b": 21.94, "gamma": 90.0}}}, "ground_state": {"method": "r²SCAN+rVV10", "program": "dft", "energy_above_hull_meV_per_atom": 23, "magnetic_order": "none"}, "notes_on_the_results": {"notes": ["The crystal has next to no gap, but the slab has one of 0.74 eV, and its Fermi level is taken at the middle of that. So its levels are unreliable, and aren't given as values.", "The atoms of so soft a crystal can stay where the learned potential left them, with forces under the limit, so the outer atoms' moves are unsure.", "The remaining notes are on the crystal's structure and ground state.", "The ground state's bands, in r²SCAN+rVV10, touch or overlap only slightly, and that functional can close a real gap."]}, "run_times": {"this_property": ["The learned potential PET-OMat, first guess at the structure, which DFT may not use (10 atoms): 13 s on 4 vCPUs (Intel Xeon).", "The learned potential PET-OMat, screening and relaxations of candidate slabs, 3 runs (at most 112 atoms): from 46 s (1 face) to 6.5 min (14 faces) on 16 vCPUs, summing to 8.8 min.", "r²SCAN+rVV10 relaxation in a fixed cell, 3 runs (cell with vacuum): from 51 s (20 atoms, 36 k-points, 5 steps) to 2.7 min (20 atoms, 36 k-points, 6 steps) on 16 vCPUs, summing to 4.9 min.", "r²SCAN+rVV10 single point, 3 runs (cell with vacuum): from 54 s (20 atoms, 81 k-points) to 2.3 min (30 atoms, 52 k-points) on 16 vCPUs, summing to 4.6 min.", "r²SCAN+rVV10 single point, 3 runs: from 4.7 min (10 atoms, 810 k-points) to 10 min (10 atoms, 780 k-points) on 4 vCPUs, summing to 21 min.", "r²SCAN+rVV10 single point, 2 runs (cell with vacuum): 6 s (30 atoms, 52 k-points) and 8 s (50 atoms, 27 k-points) on one H100 GPU.", "r²SCAN+rVV10 single point with band energies, 3 runs (cell with vacuum): from 1.9 min (20 atoms, 81 k-points, bands at 20 k-points) to 6.8 min (50 atoms, 27 k-points, bands at 10 k-points) on 16 vCPUs (Intel Xeon), summing to 11 min.", "r²SCAN+rVV10 relaxation in a fixed cell, 2 runs (cell with vacuum, 6 steps): 8 s (30 atoms, 27 k-points) and 10 s (50 atoms, 12 k-points) on one H100 GPU.", "Together these used 9.1 vCPU-hours and 32 s of an H100.", "These runs were for 5 cuts of its faces together."]}}